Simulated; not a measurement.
{"formula": "NbB2", "space_group": "P6/mmm", "property": "surface energy and work function", "of": {"face": "(1 0 -1 1)", "termination": "B, with Nb at 0.35 Å beneath it as cut"}, "method": {"name": "r²SCAN on a slab", "program": "dft", "known_error": "In our r²SCAN tests, work functions were 0.2 eV too low on average and up to 0.7 (37 faces of 16 crystals), and five elements' mean surface energies within 21% of measurement; compounds' are untested."}, "notes": ["The surface stress is rough: in our test on one face of a metal, it went from 0.8 to 1.9 N/m with the mesh and the thickness.", "The slab is bare and stoichiometric. A learned potential (PET-OMat) chose its cut and starting positions, from which r²SCAN relaxed it. A reconstruction may have been missed, and no other thickness was tried."], "structure": {"cell": {"a": 3.103, "c": 3.322}, "sites": [["Nb", "1a", 0, 0, 0], ["B", "2d", "1/3", "2/3", 0.5]], "relaxed_in": "r²SCAN", "starting_structure": "a calculated one from the Materials Project", "slab": {"atoms": 24, "thickness_A": 16.7, "surface_cell": {"a": 3.1, "b": 4.55, "gamma": 70.0}}}, "values": {"surface_energy_J_per_m2": 1.81, "work_function_eV": 4.36, "tensile_surface_stress_averaged_over_directions_N_per_m": 4.6, "outer_atoms_move_out_from_slab_middle_A": {"B": -0.06}}, "measured": ["Measured on NbB2 (P6/mmm): work function 4.07 eV (298 K).", "Measured on NbB2 (P6/mmm): work function 3.65 eV (probably effective work function, type uncertain, thermionic emission)."], "ground_state": {"method": "r²SCAN", "program": "dft", "energy_above_hull_meV_per_atom": 0, "magnetic_order": "none"}, "notes_on_the_results": {"notes": ["The cut breaks 45.3 Nb–B (2.44 Å), 22.6 Nb–Nb (3.10 to 3.32 Å) and 7.5 B–B (1.79 Å) bonds per nm², for the two new faces together."]}, "run_times": {"this_property": ["The learned potential PET-OMat, screening and relaxations of candidate slabs, 3 runs (at most 112 atoms): from 25 s (1 face) to 93 s (12 faces) on 16 vCPUs (AMD EPYC), summing to 2.4 min.", "r²SCAN relaxation in a fixed cell, 3 runs (cell with vacuum): from 17 s (15 atoms, 144 k-points, 4 steps) to 2.3 min (24 atoms, 144 k-points, 6 steps) on 16 vCPUs, summing to 4.2 min.", "r²SCAN single point, 2 runs (cell with vacuum): 24 s (24 atoms, 324 k-points) and 41 s (36 atoms, 162 k-points) on 16 vCPUs (AMD EPYC).", "r²SCAN single point, 4 runs: from 2 s (3 atoms, 6,480 k-points) to 22 s (3 atoms, 10,368 k-points) on 4 vCPUs (AMD EPYC), summing to 50 s.", "Together these used 2.1 vCPU-hours.", "These runs were for 3 cuts of its faces together."]}}